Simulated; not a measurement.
{"material": "amorphous Tb₀.₇Hf₀.₃O₁N₀.₄₃ on 4H-SiC", "family": "amorphous insulators on GaN and silicon carbide", "design": {"channel": "4H-SiC", "host": "Tb", "guest": "Hf", "share": 0.3, "nitrogen": 0.3}, "what": "one periodic stack of amorphous Tb₀.₇Hf₀.₃O₁N₀.₄₃ and 4H-SiC(0001), with two interfaces", "formula": "Hf12Tb28C120H24N20O48Si120", "method": "Quenched from the melt with the learned potential PET-MAD, and partly relaxed in r²SCAN (our DFT code) with the channel's inner planes held. The barriers use this stack's line-up, HSE06 edges for the channel, and dielectric-dependent PBE0 edges for the vibrating glass. The channel is two mirrored halves, whose backs are capped with hydrogen and face each other across a gap.", "check_against_measurements": {"summary": "Barriers for holes were compared with 18 photoemission values from three groups, mostly of simple oxides on GaN. A change of insulator within one group's values was 0.63 eV off, against 1.03 eV for predicting no change, but among the metal oxides alone it was hardly better than predicting no change. Barriers for electrons failed the same check (1.6 eV off, no better than no change), and oxynitrides, the interface's own dipole and the other properties are unchecked.", "properties": {"barrier for holes": {"bar": "missed, with an error in a change of 0.63 eV, where 0.5 was allowed and predicting no change gives 1.03", "least_change_taken_as_resolved": "0.65 eV"}}, "failed": {"barrier for electrons": "an error in a change of 1.63 eV, against a bar of 0.50 and 1.60 for predicting no change"}}, "known_limit": "Against 12 measured cases on GaN and SiC, ten of this method's conduction edges were within about 0.8 eV, as often high as low. MgO's was about 3 eV too low, and that of an oxide of Al and Ti 1.5 eV too high. So a change in the barrier for electrons between insulators was no better than predicting none. Where our DFT code holds a lanthanide's 4f shell in the core, it uses pslibrary's PAW files with an added f projector. That projector was set by agreement with VASP, so a repeat in VASP isn't wholly independent.", "caveats": ["The learned potential treated Tb as Y. DFT has Tb with its 4f shell in the core, so the edges leave out any 4f levels.", "By our own rule, a cell is partly crystallised if its cations' strongest Bragg peak is over half a perfect crystal's. Glassy ones have 0.15 to 0.4 of it, and some lie between.", "The hybrid's gaps of these glasses can miss those of real films by about 2 eV either way. Silica's is 9.9 eV against a measured 8.9 (Afanas'ev and Stesmans, 2000), and MgO's barriers on GaN are 2.3 eV for holes and 0.1 for electrons, against a measured 1.2 and 2.8 (Supardan and colleagues, 2019)."], "quench_ps": 13.8, "partly_crystallised": false, "strongest_bragg_peak_of_the_cations": 0.292, "barriers_ev": {"electrons": -0.213, "holes": 0.906}, "r2scan_gap_at_one_k_point_ev": 1.153, "largest_force_left_ev_angstrom": 0.527, "structure_from_learned_potential": {"lattice_angstrom": [[9.228, 5.328, 0.0], [-9.228, 5.328, 0.0], [0.0, 0.0, 47.375]], "sites_fractional": [["Si", 0.9937, 0.4963, 0.5795], ["Si", 0.1722, 0.836, 0.5811], ["Si", 0.9984, 0.0027, 0.5785], ["Si", 0.1616, 0.3333, 0.5795], ["Si", 0.3337, 0.666, 0.5761], ["Si", 0.3329, 0.169, 0.5794], ["Si", 0.5068, 0.5038, 0.578], ["Si", 0.6671, 0.8325, 0.5799], ["Si", 0.5012, 0.9981, 0.5791], ["Si", 0.6595, 0.3275, 0.5803], ["Si", 0.8375, 0.669, 0.5778], ["Si", 0.8273, 0.1672, 0.5775], ["C", 0.164, 0.6651, 0.5658], ["C", 0.3348, 0.0023, 0.566], ["C", 0.1657, 0.1687, 0.5658], ["C", 0.3333, 0.4972, 0.5657], ["C", 0.5011, 0.8322, 0.5651], ["C", 0.4976, 0.3336, 0.565], ["C", 0.6703, 0.6697, 0.5648], ["C", 0.8313, 0.9999, 0.5653], ["C", 0.6628, 0.1653, 0.5643], ["C", 0.8298, 0.4976, 0.5656], ["C", 0.0044, 0.8374, 0.5657], ["C", 0.9985, 0.3336, 0.5651], ["Si", 0.1662, 0.6666, 0.5257], ["Si", 0.3335, 0.0007, 0.5261], ["Si", 0.1666, 0.1671, 0.5257], ["Si", 0.333, 0.4992, 0.5254], ["Si", 0.5004, 0.8333, 0.5253], ["Si", 0.4996, 0.333, 0.5256], ["Si", 0.6675, 0.6673, 0.5253], ["Si", 0.8326, 0.9995, 0.5256], ["Si", 0.6656, 0.1666, 0.5254], ["Si", 0.8324, 0.4991, 0.5258], ["Si", 0.0013, 0.8343, 0.5258], ["Si", 0.9998, 0.3336, 0.5255], ["C", 0.1667, 0.5, 0.5121], ["C", 0.3333, 0.8333, 0.5121], ["C", 0.1667, 1.0, 0.5121], ["C", 0.3333, 0.3333, 0.5121], ["C", 0.5, 0.6667, 0.5121], ["C", 0.5, 0.1667, 0.5121], ["C", 0.6667, 0.5, 0.5121], ["C", 0.8333, 0.8333, 0.5121], ["C", 0.6667, 1.0, 0.5121], ["C", 0.8333, 0.3333, 0.5121], ["C", 0.0, 0.6667, 0.5121], ["C", 0.0, 0.1667, 0.5121], ["Si", 0.1667, 0.5, 0.4722], ["Si", 0.3333, 0.8333, 0.4722], ["Si", 0.1667, 1.0, 0.4722], ["Si", 0.3333, 0.3333, 0.4722], ["Si", 0.5, 0.6667, 0.4722], ["Si", 0.5, 0.1667, 0.4722], ["Si", 0.6667, 0.5, 0.4722], ["Si", 0.8333, 0.8333, 0.4722], ["Si", 0.6667, 1.0, 0.4722], ["Si", 0.8333, 0.3333, 0.4722], ["Si", 0.0, 0.6667, 0.4722], ["Si", 0.0, 0.1667, 0.4722], ["C", 0.1667, 0.6667, 0.4588], ["C", 0.3333, 0.0, 0.4588], ["C", 0.1667, 0.1667, 0.4588], ["C", 0.3333, 0.5, 0.4588], ["C", 0.5, 0.8333, 0.4588], ["C", 0.5, 0.3333, 0.4588], ["C", 0.6667, 0.6667, 0.4588], ["C", 0.8333, 0.0, 0.4588], ["C", 0.6667, 0.1667, 0.4588], ["C", 0.8333, 0.5, 0.4588], ["C", 0.0, 0.8333, 0.4588], ["C", 0.0, 0.3333, 0.4588], ["Si", 0.1667, 0.6667, 0.419], ["Si", 0.3333, 0.0, 0.419], ["Si", 0.1667, 0.1667, 0.419], ["Si", 0.3333, 0.5, 0.419], ["Si", 0.5, 0.8333, 0.419], ["Si", 0.5, 0.3333, 0.419], ["Si", 0.6667, 0.6667, 0.419], ["Si", 0.8333, 0.0, 0.419], ["Si", 0.6667, 0.1667, 0.419], ["Si", 0.8333, 0.5, 0.419], ["Si", 0.0, 0.8333, 0.419], ["Si", 0.0, 0.3333, 0.419], ["C", 1.0, 0.5, 0.4058], ["C", 0.1667, 0.8333, 0.4058], ["C", 0.0, 0.0, 0.4058], ["C", 0.1667, 0.3333, 0.4058], ["C", 0.3333, 0.6667, 0.4058], ["C", 0.3333, 0.1667, 0.4058], ["C", 0.5, 0.5, 0.4058], ["C", 0.6667, 0.8333, 0.4058], ["C", 0.5, 1.0, 0.4058], ["C", 0.6667, 0.3333, 0.4058], ["C", 0.8333, 0.6667, 0.4058], ["C", 0.8333, 0.1667, 0.4058], ["Si", 1.0, 0.5, 0.3659], ["Si", 0.1667, 0.8333, 0.3659], ["Si", 0.0, 0.0, 0.3659], ["Si", 0.1667, 0.3333, 0.3659], ["Si", 0.3333, 0.6667, 0.3659], ["Si", 0.3333, 0.1667, 0.3659], ["Si", 0.5, 0.5, 0.3659], ["Si", 0.6667, 0.8333, 0.3659], ["Si", 0.5, 1.0, 0.3659], ["Si", 0.6667, 0.3333, 0.3659], ["Si", 0.8333, 0.6667, 0.3659], ["Si", 0.8333, 0.1667, 0.3659], ["C", 0.1667, 0.6667, 0.3526], ["C", 0.3333, 0.0, 0.3526], ["C", 0.1667, 0.1667, 0.3526], ["C", 0.3333, 0.5, 0.3526], ["C", 0.5, 0.8333, 0.3526], ["C", 0.5, 0.3333, 0.3526], ["C", 0.6667, 0.6667, 0.3526], ["C", 0.8333, 0.0, 0.3526], ["C", 0.6667, 0.1667, 0.3526], ["C", 0.8333, 0.5, 0.3526], ["C", 0.0, 0.8333, 0.3526], ["C", 0.0, 0.3333, 0.3526], ["H", 0.1667, 0.6667, 0.33], ["H", 0.3333, 0.0, 0.33], ["H", 0.1667, 0.1667, 0.33], ["H", 0.3333, 0.5, 0.33], ["H", 0.5, 0.8333, 0.33], ["H", 0.5, 0.3333, 0.33], ["H", 0.6667, 0.6667, 0.33], ["H", 0.8333, 0.0, 0.33], ["H", 0.6667, 0.1667, 0.33], ["H", 0.8333, 0.5, 0.33], ["H", 0.0, 0.8333, 0.33], ["H", 0.0, 0.3333, 0.33], ["Si", 0.0027, 0.4993, 0.0012], ["Si", 0.1715, 0.8417, 0.9997], ["Si", 0.0014, 0.0023, 0.9995], ["Si", 0.1654, 0.3356, 0.001], ["Si", 0.3387, 0.6759, 0.0024], ["Si", 0.3313, 0.1693, 0.9999], ["Si", 0.4945, 0.5043, 0.9981], ["Si", 0.6706, 0.8425, 0.9979], ["Si", 0.5028, 0.0083, 1.0], ["Si", 0.6619, 0.3383, 0.9992], ["Si", 0.8457, 0.669, 0.9968], ["Si", 0.8393, 0.1673, 0.0017], ["C", 0.1676, 0.6719, 0.0131], ["C", 0.3359, 0.0057, 0.0135], ["C", 0.166, 0.1687, 0.0132], ["C", 0.3325, 0.5041, 0.0139], ["C", 0.5057, 0.842, 0.0136], ["C", 0.4969, 0.3377, 0.0124], ["C", 0.6702, 0.6701, 0.0099], ["C", 0.836, 0.0004, 0.0137], ["C", 0.6709, 0.1736, 0.0124], ["C", 0.8338, 0.4999, 0.0126], ["C", 0.0036, 0.8375, 0.0127], ["C", 0.0015, 0.3345, 0.0148], ["Si", 0.1665, 0.6679, 0.0532], ["Si", 0.3335, 0.0008, 0.0532], ["Si", 0.1664, 0.1666, 0.0532], ["Si", 0.3336, 0.5005, 0.0534], ["Si", 0.5017, 0.8351, 0.0532], ["Si", 0.4996, 0.3344, 0.0528], ["Si", 0.6676, 0.6673, 0.0515], ["Si", 0.8336, 0.9993, 0.0533], ["Si", 0.6674, 0.1682, 0.0529], ["Si", 0.8329, 0.4999, 0.0527], ["Si", 0.0002, 0.8338, 0.0527], ["Si", 0.0002, 0.3334, 0.0539], ["C", 0.1667, 0.5, 0.0663], ["C", 0.3333, 0.8333, 0.0663], ["C", 0.1667, 1.0, 0.0663], ["C", 0.3333, 0.3333, 0.0663], ["C", 0.5, 0.6667, 0.0663], ["C", 0.5, 0.1667, 0.0663], ["C", 0.6667, 0.5, 0.0663], ["C", 0.8333, 0.8333, 0.0663], ["C", 0.6667, 1.0, 0.0663], ["C", 0.8333, 0.3333, 0.0663], ["C", 0.0, 0.6667, 0.0663], ["C", 0.0, 0.1667, 0.0663], ["Si", 0.1667, 0.5, 0.1063], ["Si", 0.3333, 0.8333, 0.1063], ["Si", 0.1667, 1.0, 0.1063], ["Si", 0.3333, 0.3333, 0.1063], ["Si", 0.5, 0.6667, 0.1063], ["Si", 0.5, 0.1667, 0.1063], ["Si", 0.6667, 0.5, 0.1063], ["Si", 0.8333, 0.8333, 0.1063], ["Si", 0.6667, 1.0, 0.1063], ["Si", 0.8333, 0.3333, 0.1063], ["Si", 0.0, 0.6667, 0.1063], ["Si", 0.0, 0.1667, 0.1063], ["C", 0.1667, 0.6667, 0.1196], ["C", 0.3333, 0.0, 0.1196], ["C", 0.1667, 0.1667, 0.1196], ["C", 0.3333, 0.5, 0.1196], ["C", 0.5, 0.8333, 0.1196], ["C", 0.5, 0.3333, 0.1196], ["C", 0.6667, 0.6667, 0.1196], ["C", 0.8333, 0.0, 0.1196], ["C", 0.6667, 0.1667, 0.1196], ["C", 0.8333, 0.5, 0.1196], ["C", 0.0, 0.8333, 0.1196], ["C", 0.0, 0.3333, 0.1196], ["Si", 0.1667, 0.6667, 0.1595], ["Si", 0.3333, 0.0, 0.1595], ["Si", 0.1667, 0.1667, 0.1595], ["Si", 0.3333, 0.5, 0.1595], ["Si", 0.5, 0.8333, 0.1595], ["Si", 0.5, 0.3333, 0.1595], ["Si", 0.6667, 0.6667, 0.1595], ["Si", 0.8333, 0.0, 0.1595], ["Si", 0.6667, 0.1667, 0.1595], ["Si", 0.8333, 0.5, 0.1595], ["Si", 0.0, 0.8333, 0.1595], ["Si", 0.0, 0.3333, 0.1595], ["C", 1.0, 0.5, 0.1726], ["C", 0.1667, 0.8333, 0.1726], ["C", 0.0, 0.0, 0.1726], ["C", 0.1667, 0.3333, 0.1726], ["C", 0.3333, 0.6667, 0.1726], ["C", 0.3333, 0.1667, 0.1726], ["C", 0.5, 0.5, 0.1726], ["C", 0.6667, 0.8333, 0.1726], ["C", 0.5, 1.0, 0.1726], ["C", 0.6667, 0.3333, 0.1726], ["C", 0.8333, 0.6667, 0.1726], ["C", 0.8333, 0.1667, 0.1726], ["Si", 1.0, 0.5, 0.2126], ["Si", 0.1667, 0.8333, 0.2126], ["Si", 0.0, 0.0, 0.2126], ["Si", 0.1667, 0.3333, 0.2126], ["Si", 0.3333, 0.6667, 0.2126], ["Si", 0.3333, 0.1667, 0.2126], ["Si", 0.5, 0.5, 0.2126], ["Si", 0.6667, 0.8333, 0.2126], ["Si", 0.5, 1.0, 0.2126], ["Si", 0.6667, 0.3333, 0.2126], ["Si", 0.8333, 0.6667, 0.2126], ["Si", 0.8333, 0.1667, 0.2126], ["C", 0.1667, 0.6667, 0.2259], ["C", 0.3333, 0.0, 0.2259], ["C", 0.1667, 0.1667, 0.2259], ["C", 0.3333, 0.5, 0.2259], ["C", 0.5, 0.8333, 0.2259], ["C", 0.5, 0.3333, 0.2259], ["C", 0.6667, 0.6667, 0.2259], ["C", 0.8333, 0.0, 0.2259], ["C", 0.6667, 0.1667, 0.2259], ["C", 0.8333, 0.5, 0.2259], ["C", 0.0, 0.8333, 0.2259], ["C", 0.0, 0.3333, 0.2259], ["H", 0.1667, 0.6667, 0.2485], ["H", 0.3333, 0.0, 0.2485], ["H", 0.1667, 0.1667, 0.2485], ["H", 0.3333, 0.5, 0.2485], ["H", 0.5, 0.8333, 0.2485], ["H", 0.5, 0.3333, 0.2485], ["H", 0.6667, 0.6667, 0.2485], ["H", 0.8333, 0.0, 0.2485], ["H", 0.6667, 0.1667, 0.2485], ["H", 0.8333, 0.5, 0.2485], ["H", 0.0, 0.8333, 0.2485], ["H", 0.0, 0.3333, 0.2485], ["Hf", 0.8132, 0.5782, 0.7608], ["Tb", 0.9107, 0.4282, 0.6939], ["O", 0.9325, 0.4595, 0.9094], ["N", 0.1819, 0.8325, 0.6167], ["O", 0.3028, 0.3996, 0.9102], ["Hf", 0.2254, 0.0887, 0.7087], ["O", 0.73, 0.833, 0.9074], ["O", 0.1816, 0.8586, 0.9646], ["O", 0.1028, 0.7582, 0.851], ["Tb", 0.7179, 0.5009, 0.6413], ["O", 0.0416, 0.2862, 0.7899], ["O", 0.0229, 0.2408, 0.858], ["N", 0.4413, 0.1872, 0.7319], ["Tb", 0.8125, 0.309, 0.9438], ["Tb", 0.8967, 0.0681, 0.708], ["O", 0.8476, 0.6789, 0.6121], ["O", 0.0142, 0.2922, 0.6789], ["O", 0.0406, 0.9811, 0.6817], ["O", 0.8941, 0.9665, 0.804], ["Tb", 0.0514, 0.6569, 0.9367], ["N", 0.4769, 0.2359, 0.8131], ["O", 0.7506, 0.9882, 0.6717], ["O", 0.8157, 0.7322, 0.6667], ["Tb", 0.2601, 0.7559, 0.7011], ["N", 0.765, 0.726, 0.8491], ["O", 0.0072, 0.0084, 0.9641], ["O", 0.0104, 0.485, 0.9669], ["O", 0.9936, 0.4948, 0.6138], ["Tb", 0.5729, 0.1041, 0.7093], ["Hf", 0.7486, 0.7397, 0.8069], ["Tb", 0.4043, 0.2904, 0.7722], ["Tb", 0.6917, 0.6717, 0.9432], ["O", 0.7437, 0.1246, 0.8257], ["Tb", 0.4706, 0.3318, 0.9327], ["O", 0.8173, 0.2132, 0.7282], ["Tb", 0.5209, 0.8903, 0.8259], ["N", 0.6309, 0.5536, 0.7779], ["O", 0.157, 0.3325, 0.6147], ["Hf", 0.9702, 0.3515, 0.7562], ["N", 0.1009, 0.4998, 0.7278], ["Hf", 0.6098, 0.6867, 0.8777], ["N", 0.4631, 0.738, 0.8618], ["Hf", 0.1648, 0.0064, 0.9371], ["O", 0.0256, 0.0437, 0.9092], ["O", 0.8579, 0.1639, 0.9672], ["Hf", 0.8468, 0.0233, 0.9336], ["O", 0.3287, 0.1759, 0.6146], ["Hf", 0.9403, 0.1521, 0.8204], ["N", 0.3253, 0.2641, 0.6816], ["Tb", 0.706, 0.3078, 0.8127], ["Tb", 0.9909, 0.8558, 0.8708], ["O", 0.8209, 0.173, 0.6112], ["N", 0.8681, 0.4374, 0.778], ["O", 0.3345, 0.6409, 0.671], ["N", 0.6782, 0.8631, 0.9613], ["Hf", 0.2898, 0.5041, 0.943], ["Tb", 0.3474, 0.3639, 0.6388], ["Tb", 0.4974, 0.8691, 0.9383], ["Tb", 0.0162, 0.8542, 0.6393], ["O", 0.5034, 0.9849, 0.6129], ["O", 0.3843, 0.9787, 0.6816], ["Hf", 0.9244, 0.7744, 0.7045], ["Tb", 0.9356, 0.1449, 0.6413], ["O", 0.5022, 0.0191, 0.9657], ["O", 0.8179, 0.5605, 0.7176], ["Tb", 0.0339, 0.6322, 0.8137], ["O", 0.2832, 0.6787, 0.9182], ["O", 0.4523, 0.8645, 0.7327], ["N", 0.4701, 0.5032, 0.9614], ["Tb", 0.1855, 0.6462, 0.6348], ["O", 0.6001, 0.7953, 0.7922], ["N", 0.2346, 0.0589, 0.7836], ["O", 0.4149, 0.9835, 0.8532], ["O", 0.3125, 0.8522, 0.803], ["N", 0.8141, 0.8383, 0.7311], ["O", 0.5198, 0.5163, 0.6124], ["O", 0.1599, 0.3391, 0.9664], ["Tb", 0.2856, 0.7855, 0.8769], ["N", 0.7683, 0.1332, 0.9123], ["Tb", 0.1906, 0.2168, 0.8826], ["O", 0.3492, 0.6885, 0.968], ["Tb", 0.3156, 0.9339, 0.7604], ["O", 0.1175, 0.8423, 0.9077], ["N", 0.1298, 0.8686, 0.7275], ["Tb", 0.874, 0.3043, 0.8768], ["O", 0.996, 0.0115, 0.6134], ["O", 0.4496, 0.4973, 0.7267], ["N", 0.6359, 0.3137, 0.6152], ["O", 0.8805, 0.4409, 0.8406], ["Hf", 0.5242, 0.3818, 0.6999], ["Tb", 0.5746, 0.7134, 0.7484], ["O", 0.3186, 0.1629, 0.9649], ["Tb", 0.225, 0.401, 0.7062], ["N", 0.6575, 0.3099, 0.6808], ["Tb", 0.4781, 0.1214, 0.6407], ["O", 0.6654, 0.8278, 0.614], ["O", 0.1544, 0.0571, 0.8492], ["N", 0.8724, 0.6665, 0.9614], ["O", 0.5484, 0.5189, 0.6668], ["N", 0.1201, 0.1743, 0.7309], ["O", 0.3149, 0.1424, 0.9094], ["Hf", 0.3071, 0.0437, 0.824], ["O", 0.5998, 0.531, 0.9048], ["Tb", 0.0195, 0.9643, 0.7657], ["Tb", 0.6181, 0.7598, 0.6561], ["O", 0.6432, 0.3357, 0.9639], ["O", 0.0481, 0.6545, 0.6733], ["N", 0.9324, 0.7371, 0.7891]]}, "structure_after_r2scan": {"lattice_angstrom": [[9.228, 5.328, 0.0], [-9.228, 5.328, 0.0], [0.0, 0.0, 47.375]], "sites_fractional": [["Si", 0.9881, 0.4926, 0.5784], ["Si", 0.1755, 0.8315, 0.5818], ["Si", 0.9995, 0.0038, 0.5791], ["Si", 0.1654, 0.3399, 0.5795], ["Si", 0.3351, 0.6671, 0.5695], ["Si", 0.3306, 0.1665, 0.5793], ["Si", 0.5038, 0.5056, 0.5786], ["Si", 0.6714, 0.8339, 0.5802], ["Si", 0.5044, 0.9997, 0.5789], ["Si", 0.6542, 0.3249, 0.5802], ["Si", 0.8326, 0.6646, 0.5786], ["Si", 0.831, 0.1719, 0.5778], ["C", 0.1634, 0.662, 0.5657], ["C", 0.3353, 0.0003, 0.5664], ["C", 0.1653, 0.1703, 0.5663], ["C", 0.3347, 0.5, 0.5645], ["C", 0.5038, 0.8331, 0.5651], ["C", 0.4946, 0.3345, 0.5654], ["C", 0.6691, 0.6694, 0.5653], ["C", 0.8326, 0.0019, 0.5658], ["C", 0.6644, 0.1661, 0.5644], ["C", 0.8266, 0.4962, 0.5653], ["C", 0.0041, 0.835, 0.5673], ["C", 0.9999, 0.335, 0.5647], ["Si", 0.1651, 0.6657, 0.5247], ["Si", 0.3336, 0.0007, 0.5262], ["Si", 0.166, 0.1673, 0.526], ["Si", 0.3335, 0.4988, 0.5243], ["Si", 0.502, 0.8341, 0.5245], ["Si", 0.4994, 0.3335, 0.5258], ["Si", 0.6676, 0.6671, 0.5256], ["Si", 0.8331, 0.9999, 0.5258], ["Si", 0.6659, 0.1671, 0.5254], ["Si", 0.8311, 0.4981, 0.5257], ["Si", 0.0015, 0.8343, 0.5265], ["Si", 0.9996, 0.3331, 0.5253], ["C", 0.1667, 0.5, 0.5121], ["C", 0.3333, 0.8333, 0.5121], ["C", 0.1667, 1.0, 0.5121], ["C", 0.3333, 0.3333, 0.5121], ["C", 0.5, 0.6667, 0.5121], ["C", 0.5, 0.1667, 0.5121], ["C", 0.6667, 0.5, 0.5121], ["C", 0.8333, 0.8333, 0.5121], ["C", 0.6667, 1.0, 0.5121], ["C", 0.8333, 0.3333, 0.5121], ["C", 0.0, 0.6667, 0.5121], ["C", 0.0, 0.1667, 0.5121], ["Si", 0.1667, 0.5, 0.4722], ["Si", 0.3333, 0.8333, 0.4722], ["Si", 0.1667, 1.0, 0.4722], ["Si", 0.3333, 0.3333, 0.4722], ["Si", 0.5, 0.6667, 0.4722], ["Si", 0.5, 0.1667, 0.4722], ["Si", 0.6667, 0.5, 0.4722], ["Si", 0.8333, 0.8333, 0.4722], ["Si", 0.6667, 1.0, 0.4722], ["Si", 0.8333, 0.3333, 0.4722], ["Si", 0.0, 0.6667, 0.4722], ["Si", 0.0, 0.1667, 0.4722], ["C", 0.1667, 0.6667, 0.4588], ["C", 0.3333, 0.0, 0.4588], ["C", 0.1667, 0.1667, 0.4588], ["C", 0.3333, 0.5, 0.4588], ["C", 0.5, 0.8333, 0.4588], ["C", 0.5, 0.3333, 0.4588], ["C", 0.6667, 0.6667, 0.4588], ["C", 0.8333, 0.0, 0.4588], ["C", 0.6667, 0.1667, 0.4588], ["C", 0.8333, 0.5, 0.4588], ["C", 0.0, 0.8333, 0.4588], ["C", 0.0, 0.3333, 0.4588], ["Si", 0.1667, 0.6667, 0.419], ["Si", 0.3333, 0.0, 0.419], ["Si", 0.1667, 0.1667, 0.419], ["Si", 0.3333, 0.5, 0.419], ["Si", 0.5, 0.8333, 0.419], ["Si", 0.5, 0.3333, 0.419], ["Si", 0.6667, 0.6667, 0.419], ["Si", 0.8333, 0.0, 0.419], ["Si", 0.6667, 0.1667, 0.419], ["Si", 0.8333, 0.5, 0.419], ["Si", 0.0, 0.8333, 0.419], ["Si", 0.0, 0.3333, 0.419], ["C", 1.0, 0.5, 0.4058], ["C", 0.1667, 0.8333, 0.4058], ["C", 0.0, 0.0, 0.4058], ["C", 0.1667, 0.3333, 0.4058], ["C", 0.3333, 0.6667, 0.4058], ["C", 0.3333, 0.1667, 0.4058], ["C", 0.5, 0.5, 0.4058], ["C", 0.6667, 0.8333, 0.4058], ["C", 0.5, 1.0, 0.4058], ["C", 0.6667, 0.3333, 0.4058], ["C", 0.8333, 0.6667, 0.4058], ["C", 0.8333, 0.1667, 0.4058], ["Si", 1.0, 0.5, 0.3659], ["Si", 0.1667, 0.8333, 0.3659], ["Si", 0.0, 0.0, 0.3659], ["Si", 0.1667, 0.3333, 0.3659], ["Si", 0.3333, 0.6667, 0.3659], ["Si", 0.3333, 0.1667, 0.3659], ["Si", 0.5, 0.5, 0.3659], ["Si", 0.6667, 0.8333, 0.3659], ["Si", 0.5, 1.0, 0.3659], ["Si", 0.6667, 0.3333, 0.3659], ["Si", 0.8333, 0.6667, 0.3659], ["Si", 0.8333, 0.1667, 0.3659], ["C", 0.1667, 0.6667, 0.3526], ["C", 0.3333, 0.0, 0.3526], ["C", 0.1667, 0.1667, 0.3526], ["C", 0.3333, 0.5, 0.3526], ["C", 0.5, 0.8333, 0.3526], ["C", 0.5, 0.3333, 0.3526], ["C", 0.6667, 0.6667, 0.3526], ["C", 0.8333, 0.0, 0.3526], ["C", 0.6667, 0.1667, 0.3526], ["C", 0.8333, 0.5, 0.3526], ["C", 0.0, 0.8333, 0.3526], ["C", 0.0, 0.3333, 0.3526], ["H", 0.1667, 0.6667, 0.33], ["H", 0.3333, 0.0, 0.33], ["H", 0.1667, 0.1667, 0.33], ["H", 0.3333, 0.5, 0.33], ["H", 0.5, 0.8333, 0.33], ["H", 0.5, 0.3333, 0.33], ["H", 0.6667, 0.6667, 0.33], ["H", 0.8333, 0.0, 0.33], ["H", 0.6667, 0.1667, 0.33], ["H", 0.8333, 0.5, 0.33], ["H", 0.0, 0.8333, 0.33], ["H", 0.0, 0.3333, 0.33], ["Si", 0.9982, 0.4946, 0.0015], ["Si", 0.17, 0.8382, 0.9997], ["Si", 0.9988, 0.9988, 0.0002], ["Si", 0.164, 0.3338, 0.0009], ["Si", 0.3345, 0.6716, 0.0017], ["Si", 0.3282, 0.1654, 0.0001], ["Si", 0.4932, 0.5005, 0.9981], ["Si", 0.6681, 0.8378, 0.9976], ["Si", 0.5015, 0.0069, 0.0001], ["Si", 0.6609, 0.3363, 0.9997], ["Si", 0.8461, 0.6659, 0.9972], ["Si", 0.8384, 0.164, 0.0016], ["C", 0.1649, 0.6681, 0.013], ["C", 0.3343, 0.0028, 0.0135], ["C", 0.1641, 0.1668, 0.0133], ["C", 0.3316, 0.5021, 0.0137], ["C", 0.5026, 0.8384, 0.013], ["C", 0.4948, 0.3341, 0.0126], ["C", 0.6691, 0.6669, 0.0098], ["C", 0.833, 0.9969, 0.0138], ["C", 0.6705, 0.1715, 0.0125], ["C", 0.8318, 0.4974, 0.0133], ["C", 0.003, 0.8352, 0.013], ["C", 1.0, 0.3314, 0.0148], ["Si", 0.166, 0.6672, 0.0531], ["Si", 0.3332, 0.0003, 0.0532], ["Si", 0.166, 0.1665, 0.0531], ["Si", 0.3333, 0.5002, 0.0532], ["Si", 0.5011, 0.8344, 0.0529], ["Si", 0.499, 0.3337, 0.0528], ["Si", 0.6674, 0.6667, 0.0515], ["Si", 0.833, 0.9987, 0.0533], ["Si", 0.6677, 0.168, 0.0529], ["Si", 0.8326, 0.4994, 0.0529], ["Si", 0.0002, 0.8334, 0.0528], ["Si", 0.9999, 0.3328, 0.0539], ["C", 0.1667, 0.5, 0.0663], ["C", 0.3333, 0.8333, 0.0663], ["C", 0.1667, 1.0, 0.0663], ["C", 0.3333, 0.3333, 0.0663], ["C", 0.5, 0.6667, 0.0663], ["C", 0.5, 0.1667, 0.0663], ["C", 0.6667, 0.5, 0.0663], ["C", 0.8333, 0.8333, 0.0663], ["C", 0.6667, 1.0, 0.0663], ["C", 0.8333, 0.3333, 0.0663], ["C", 0.0, 0.6667, 0.0663], ["C", 0.0, 0.1667, 0.0663], ["Si", 0.1667, 0.5, 0.1063], ["Si", 0.3333, 0.8333, 0.1063], ["Si", 0.1667, 1.0, 0.1063], ["Si", 0.3333, 0.3333, 0.1063], ["Si", 0.5, 0.6667, 0.1063], ["Si", 0.5, 0.1667, 0.1063], ["Si", 0.6667, 0.5, 0.1063], ["Si", 0.8333, 0.8333, 0.1063], ["Si", 0.6667, 1.0, 0.1063], ["Si", 0.8333, 0.3333, 0.1063], ["Si", 0.0, 0.6667, 0.1063], ["Si", 0.0, 0.1667, 0.1063], ["C", 0.1667, 0.6667, 0.1196], ["C", 0.3333, 0.0, 0.1196], ["C", 0.1667, 0.1667, 0.1196], ["C", 0.3333, 0.5, 0.1196], ["C", 0.5, 0.8333, 0.1196], ["C", 0.5, 0.3333, 0.1196], ["C", 0.6667, 0.6667, 0.1196], ["C", 0.8333, 0.0, 0.1196], ["C", 0.6667, 0.1667, 0.1196], ["C", 0.8333, 0.5, 0.1196], ["C", 0.0, 0.8333, 0.1196], ["C", 0.0, 0.3333, 0.1196], ["Si", 0.1667, 0.6667, 0.1595], ["Si", 0.3333, 0.0, 0.1595], ["Si", 0.1667, 0.1667, 0.1595], ["Si", 0.3333, 0.5, 0.1595], ["Si", 0.5, 0.8333, 0.1595], ["Si", 0.5, 0.3333, 0.1595], ["Si", 0.6667, 0.6667, 0.1595], ["Si", 0.8333, 0.0, 0.1595], ["Si", 0.6667, 0.1667, 0.1595], ["Si", 0.8333, 0.5, 0.1595], ["Si", 0.0, 0.8333, 0.1595], ["Si", 0.0, 0.3333, 0.1595], ["C", 1.0, 0.5, 0.1726], ["C", 0.1667, 0.8333, 0.1726], ["C", 0.0, 0.0, 0.1726], ["C", 0.1667, 0.3333, 0.1726], ["C", 0.3333, 0.6667, 0.1726], ["C", 0.3333, 0.1667, 0.1726], ["C", 0.5, 0.5, 0.1726], ["C", 0.6667, 0.8333, 0.1726], ["C", 0.5, 1.0, 0.1726], ["C", 0.6667, 0.3333, 0.1726], ["C", 0.8333, 0.6667, 0.1726], ["C", 0.8333, 0.1667, 0.1726], ["Si", 1.0, 0.5, 0.2126], ["Si", 0.1667, 0.8333, 0.2126], ["Si", 0.0, 0.0, 0.2126], ["Si", 0.1667, 0.3333, 0.2126], ["Si", 0.3333, 0.6667, 0.2126], ["Si", 0.3333, 0.1667, 0.2126], ["Si", 0.5, 0.5, 0.2126], ["Si", 0.6667, 0.8333, 0.2126], ["Si", 0.5, 1.0, 0.2126], ["Si", 0.6667, 0.3333, 0.2126], ["Si", 0.8333, 0.6667, 0.2126], ["Si", 0.8333, 0.1667, 0.2126], ["C", 0.1667, 0.6667, 0.2259], ["C", 0.3333, 0.0, 0.2259], ["C", 0.1667, 0.1667, 0.2259], ["C", 0.3333, 0.5, 0.2259], ["C", 0.5, 0.8333, 0.2259], ["C", 0.5, 0.3333, 0.2259], ["C", 0.6667, 0.6667, 0.2259], ["C", 0.8333, 0.0, 0.2259], ["C", 0.6667, 0.1667, 0.2259], ["C", 0.8333, 0.5, 0.2259], ["C", 0.0, 0.8333, 0.2259], ["C", 0.0, 0.3333, 0.2259], ["H", 0.1667, 0.6667, 0.2485], ["H", 0.3333, 0.0, 0.2485], ["H", 0.1667, 0.1667, 0.2485], ["H", 0.3333, 0.5, 0.2485], ["H", 0.5, 0.8333, 0.2485], ["H", 0.5, 0.3333, 0.2485], ["H", 0.6667, 0.6667, 0.2485], ["H", 0.8333, 0.0, 0.2485], ["H", 0.6667, 0.1667, 0.2485], ["H", 0.8333, 0.5, 0.2485], ["H", 0.0, 0.8333, 0.2485], ["H", 0.0, 0.3333, 0.2485], ["Hf", 0.8338, 0.5334, 0.7582], ["Tb", 0.9177, 0.3438, 0.693], ["O", 0.9436, 0.4383, 0.9094], ["N", 0.1878, 0.808, 0.6173], ["O", 0.3055, 0.3884, 0.9099], ["Hf", 0.2591, 0.0133, 0.7051], ["O", 0.7379, 0.8181, 0.9058], ["O", 0.1811, 0.8525, 0.9645], ["O", 0.1071, 0.7066, 0.8511], ["Tb", 0.7809, 0.4641, 0.6413], ["O", 0.0503, 0.2226, 0.7882], ["O", 0.009, 0.1966, 0.8566], ["N", 0.4631, 0.1208, 0.7296], ["Tb", 0.8035, 0.2965, 0.9438], ["Tb", 0.9155, 0.9984, 0.7063], ["O", 0.8299, 0.6605, 0.6131], ["O", 0.0024, 0.1952, 0.6762], ["O", 0.0599, 0.9153, 0.6826], ["O", 0.9089, 0.9141, 0.8043], ["Tb", 0.0547, 0.6487, 0.9369], ["N", 0.4889, 0.2216, 0.8122], ["O", 0.7114, 0.9076, 0.6771], ["O", 0.8336, 0.6874, 0.666], ["Tb", 0.2612, 0.6687, 0.702], ["N", 0.7745, 0.6888, 0.8481], ["O", 0.999, 0.998, 0.965], ["O", 0.9967, 0.4735, 0.9673], ["O", 0.978, 0.4909, 0.6129], ["Tb", 0.5837, 0.0155, 0.7044], ["Hf", 0.7616, 0.6863, 0.8057], ["Tb", 0.417, 0.2383, 0.7664], ["Tb", 0.6943, 0.6615, 0.9429], ["O", 0.7394, 0.0667, 0.8165], ["Tb", 0.467, 0.3172, 0.933], ["O", 0.8334, 0.146, 0.7276], ["Tb", 0.5207, 0.8267, 0.8188], ["N", 0.6508, 0.4986, 0.775], ["O", 0.1847, 0.3766, 0.6136], ["Hf", 0.9811, 0.2915, 0.7553], ["N", 0.1166, 0.4296, 0.7254], ["Hf", 0.6264, 0.663, 0.8768], ["N", 0.4723, 0.6899, 0.8565], ["Hf", 0.154, 0.9975, 0.9377], ["O", 0.0315, 0.0624, 0.912], ["O", 0.8567, 0.1566, 0.9671], ["Hf", 0.8419, 0.0124, 0.9338], ["O", 0.3184, 0.1624, 0.6142], ["Hf", 0.9371, 0.0982, 0.8191], ["N", 0.3498, 0.1993, 0.679], ["Tb", 0.7139, 0.2645, 0.8092], ["Tb", 0.0048, 0.8212, 0.8664], ["O", 0.835, 0.1909, 0.6115], ["N", 0.8875, 0.3892, 0.7753], ["O", 0.3503, 0.5733, 0.6654], ["N", 0.6732, 0.8528, 0.9609], ["Hf", 0.2967, 0.4989, 0.9425], ["Tb", 0.3491, 0.3481, 0.6406], ["Tb", 0.4983, 0.8728, 0.9379], ["Tb", 0.021, 0.842, 0.6369], ["O", 0.5153, 0.9816, 0.6124], ["O", 0.3714, 0.9184, 0.6816], ["Hf", 0.9419, 0.7066, 0.7028], ["Tb", 0.8442, 0.053, 0.6399], ["O", 0.5044, 0.0232, 0.9659], ["O", 0.8167, 0.4868, 0.7141], ["Tb", 0.0551, 0.5856, 0.8119], ["O", 0.3001, 0.6797, 0.916], ["O", 0.4605, 0.788, 0.7299], ["N", 0.4703, 0.497, 0.9614], ["Tb", 0.1868, 0.5998, 0.6336], ["O", 0.6176, 0.7384, 0.7879], ["N", 0.2607, 0.0011, 0.7832], ["O", 0.4247, 0.94, 0.8455], ["O", 0.2974, 0.7392, 0.7991], ["N", 0.8374, 0.7664, 0.7311], ["O", 0.501, 0.5252, 0.613], ["O", 0.161, 0.3407, 0.9662], ["Tb", 0.3067, 0.742, 0.8718], ["N", 0.744, 0.1064, 0.9131], ["Tb", 0.1933, 0.2015, 0.8819], ["O", 0.3388, 0.6802, 0.9671], ["Tb", 0.3271, 0.8613, 0.76], ["O", 0.0836, 0.828, 0.9091], ["N", 0.146, 0.7907, 0.7267], ["Tb", 0.8739, 0.2757, 0.8775], ["O", 0.994, 0.0076, 0.6143], ["O", 0.4587, 0.4155, 0.7268], ["N", 0.623, 0.3041, 0.6149], ["O", 0.8791, 0.3919, 0.8387], ["Hf", 0.5525, 0.3188, 0.6977], ["Tb", 0.5908, 0.6471, 0.7455], ["O", 0.3108, 0.1557, 0.9653], ["Tb", 0.2355, 0.3128, 0.7074], ["N", 0.6707, 0.2328, 0.677], ["Tb", 0.4676, 0.1036, 0.6409], ["O", 0.6828, 0.8383, 0.615], ["O", 0.1687, 0.0375, 0.8483], ["N", 0.8762, 0.6619, 0.962], ["O", 0.5742, 0.4606, 0.6658], ["N", 0.1435, 0.1053, 0.7301], ["O", 0.3108, 0.1228, 0.9095], ["Hf", 0.3281, 0.035, 0.8243], ["O", 0.6092, 0.5113, 0.9047], ["Tb", 0.0418, 0.9151, 0.7662], ["Tb", 0.618, 0.6822, 0.6521], ["O", 0.6423, 0.3362, 0.9645], ["O", 0.0528, 0.5679, 0.6719], ["N", 0.9458, 0.6857, 0.7889]]}, "definitions": "The barrier for holes is the channel's valence edge less the insulator's, and that for electrons is the insulator's conduction edge less the channel's. By our own rule, the glass's valence edge passes over one filled level for every 20 anions, which in oxides usually puts it 0.2 to 0.7 eV under the highest, and with nitrogen can put it further. Its conduction edge passes over up to as many empty levels that are spread over fewer than ten atoms.", "run_times": ["r²SCAN and HSE06 on the channel's crystal in our DFT code (8 atoms): 8 s on 16 vCPUs (Intel Xeon).", "melt, quench and vibrations of the glass with PET-MAD, 6 runs (97 atoms): 1,606 to 2,038 s each on 4 vCPUs (AMD EPYC).", "r²SCAN relaxation of the glass in our DFT code, 6 runs (97 atoms): 397 to 690 s each on 16 vCPUs (AMD EPYC, Intel Xeon).", "levels of the glass in our DFT code, once with HSE06 and twice with dielectric-dependent PBE0, 6 runs (97 atoms): 275 to 906 s each on 16 vCPUs (AMD EPYC, Intel Xeon).", "melt and quench of the insulator on the channel with PET-MAD, 10 runs (276 atoms): 806 to 1,476 s each on 16 vCPUs (AMD EPYC, Intel Xeon).", "r²SCAN relaxation of the stack in our DFT code, 10 runs (372 atoms): 258 to 613 s each on 16 vCPUs (AMD EPYC, Intel Xeon)."]}